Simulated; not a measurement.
{"formula": "LaP5O14", "space_group": "Pmna", "property": "band gap", "method": {"name": "HSE06, without phonons or spin–orbit coupling, but for the values that name the coupling", "program": "dft"}, "structure": {"cell": {"a": 13.205, "b": 8.855, "c": 9.172}, "sites": [["La", "4h", 0, 0.2231, 0.1893], ["P", "4e", 0.2066, 0, 0], ["P", "4f", 0.177, 0.5, 0], ["P", "4h", 0, 0.1871, 0.7516], ["P", "8i", 0.1635, 0.2645, 0.5507], ["O", "4h", 0, 0.0349, 0.6848], ["O", "4h", 0, 0.2105, 0.9108], ["O", "8i", 0.0935, 0.2861, 0.687], ["O", "8i", 0.1131, 0.2755, 0.4088], ["O", "8i", 0.1226, 0.4188, 0.1166], ["O", "8i", 0.1533, 0.0862, 0.1143], ["O", "8i", 0.2157, 0.1097, 0.5852], ["O", "8i", 0.2449, 0.3879, 0.5829]], "relaxed_in": "r²SCAN", "starting_structure": "a calculated one from the Materials Project"}, "values": {"band_gap_eV": 7.54, "gap_type": "direct", "valence_top_at": "Γ", "conduction_bottom_at": "Γ", "least_direct_gap_eV": 7.54, "band_gap_with_spin_orbit_eV": 7.45}, "ground_state": {"method": "r²SCAN", "program": "dft", "energy_above_hull_meV_per_atom": 0, "band_gap_eV": 6.02, "magnetic_order": "none"}, "notes_on_the_results": {"notes": ["The gap with spin–orbit coupling is HSE06's, less the 0.09 eV that the coupling takes from the gap in r²SCAN on this structure."], "on_the_method": {"known_error": "In our tests on 19 crystals other than halides to which it gave over 6 eV, HSE06 missed the measured gap, mostly an edge of absorption, by 0.65 eV on average, and was usually too narrow."}}, "run_times": {"this_property": ["HSE06 single point with band energies (80 atoms, 4 k-points, bands at 4 k-points): 53 s on 32 vCPUs (AMD EPYC).", "r²SCAN+SOC single point with band energies (80 atoms, 8 k-points, with a search for the band edges over many further k-points): 59 s on 16 vCPUs (AMD EPYC).", "Together these used 44 vCPU-minutes.", "Of these, the runs added for a study of the band edges with spin–orbit coupling (methods run: r²SCAN+SOC) used 16 vCPU-minutes.", "A calculation may also rest on runs that weren't added for it."]}}